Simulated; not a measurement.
{"formula": "Sb3O4F", "space_group": "P2/c", "property": "band gap under pressure", "method": {"name": "r²SCAN, from cells of slightly less and more volume with the shape and atoms relaxed, at 0 K", "program": "dft", "known_error": "In our tests of r²SCAN on nine mostly stiff crystals without moments, the gap's dE/d ln V was on average 1.0 eV from the measured one and its dE/dP 7 meV per GPa, though a soft crystal's error per GPa can be many times that."}, "notes": ["The slopes leave out spin–orbit coupling, which can change them.", "The remaining notes are on the crystal's structure and ground state.", "The gap in r²SCAN is typically 20 to 30% too narrow, by our tests."], "caution": "Some of these results are doubtful; see the notes after them.", "structure": {"cell": {"a": 9.475, "b": 5.047, "c": 5.517, "beta": 89.67}, "sites": [["Sb", "2e", 0, 0.1892, 0.25], ["Sb", "4g", 0.3145, 0.2779, 0.6532], ["O", "4g", 0.1177, 0.095, 0.5862], ["O", "4g", 0.2397, 0.4344, 0.9533], ["F", "2f", 0.5, 0.4359, 0.25]], "relaxed_in": "r²SCAN", "starting_structure": "a calculated one from the Materials Project"}, "values": {"gap_slope_with_pressure_meV_per_GPa": -87.7, "gap_slope_with_log_volume_eV": 2.94, "least_direct_gap_slope_with_log_volume_eV": 3.52, "hydrostatic_bulk_modulus_GPa": 33.5}, "ground_state": {"method": "r²SCAN", "program": "dft", "energy_above_hull_meV_per_atom": 15, "band_gap_eV": 3.04, "band_gap_with_spin_orbit_eV": 3.01, "magnetic_order": "none"}, "notes_on_the_results": {"notes": ["With 2% less and more volume (steps of 0.02 in ln V), and the shape and atoms relaxed, the pressure changes by +0.71 and −0.63 GPa, which is a bulk modulus of 33.5 GPa. Each 1% of volume changes a by 0.22%, b by 0.48% and c by 0.29%, and the angles too.", "The r²SCAN gap changes by −59 meV when squeezed and by +59 meV when stretched, so dE/d ln V is 2.94 eV and dE/dP is −87.7 meV per GPa.", "The least direct gap changes by −75 meV when squeezed and by +66 meV when stretched, so its dE/d ln V is 3.52 eV and its dE/dP is −105.1 meV per GPa.", "Its elastic constants didn't settle whether the structure is mechanically stable, and these results are for it with its symmetry kept.", "The remaining notes are on the crystal's structure and ground state.", "Learned potentials relaxed some other structures of this formula and put them higher, and DFT didn't calculate them, so one may still be lower."]}, "run_times": {"this_property": ["r²SCAN relaxation in a fixed cell, 7 runs (16 atoms, 150 k-points): from 15 s (3 steps) to 28 s (6 steps) on 16 vCPUs (Intel Xeon), summing to 2.6 min.", "r²SCAN single point with band energies, 3 runs (16 atoms, 36 k-points, bands at 46 k-points): 8 to 10 s each on 16 vCPUs (Intel Xeon), summing to 27 s.", "Together these used 50 vCPU-minutes."]}}